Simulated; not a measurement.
{"material": "amorphous Sn₃₈Ga₃₁Zn₂₃In₈ oxide", "family": "amorphous oxide semiconductors", "design": {"base": "Sn", "second": "Ga", "second_percent": 31, "third": "Zn", "third_percent": 23, "fourth": "In", "fourth_percent": 8}, "nominal_atomic_percent": {"Ga": 12.04, "In": 3.11, "O": 61.17, "Sn": 14.76, "Zn": 8.93}, "method": "One cell of this glass, which learned potentials quenched from the melt and DFT then relaxed. One cell's values scatter about the glass's. Springs kept the hot anions from pairing. So fast a quench leaves more disorder than a real glass has, and the composition may really crystallise or unmix. VASP then calculated the cells in r²SCAN+rVV10 at one k-point, without spin. A cell counts as relaxed if no force is over 0.15 eV/Å. A learned potential proposes how the ions follow a strain or a field, and directions in which it slides are pinned. That can leave one cell's modulus a fifth too high. The moduli are Voigt's averages, an upper bound. Neighbours are counted within 1.32 times the cation's usual distance to its three nearest anions, and their means are over the cations. The mean bond length averages each kind of bond's median. The formation energy is from the elements' crystals and molecules, whose runs had their own cutoff and k-meshes, with no correction. The electrons' responses are plain r²SCAN's. The spectrum is of independent electrons on a finer mesh, with the empty bands raised by HSE06's shift. Tauc's line is fitted where α is 30,000 to 200,000 per cm, and no gap is given where it ends well below the cells' lowest transitions. The index is at 633 nm, from ε∞ in a finite field, with that spectrum's dispersion.", "check_against_measurements": {"summary": "Against measurements on dense films and bulk glasses of oxides and oxynitrides, this method's mean error, and its root-mean-square error in a change, were: density 1% low and 5% (45 cases); Young's modulus 18% low and 21% (29 cases); index 1% high and 3% (34 cases); dielectric constant κ 3% low and 37% (76 cases); Tauc gap 13% low and 23% (31 cases, and 1 with no value). Over amorphous materials of all sorts, they were 1% high and 2% for 50 bond lengths, and 1% high and 13% for 53 coordination numbers. No formation energy or thermal conductivity was compared.", "properties": {"density": {"bar": "met", "least_change_taken_as_resolved": "12%"}, "Young's modulus": {"bar": "missed, with an error in a change of 21% (23% among films), against a bar of 11% and 64% for predicting no change", "least_change_taken_as_resolved": "26%"}, "refractive index": {"bar": "missed, with an error in a change of 4.1% among films, against a bar of 3.5% and 19% for predicting no change", "least_change_taken_as_resolved": "7%"}, "dielectric constant κ": {"bar": "missed, with an error in a change of 37% (45% among films), against a bar of 15% and 90% for predicting no change", "least_change_taken_as_resolved": "57%"}, "mean bond length": {"bar": "missed, with an error in a change of 2.7% among films, against a bar of 2% and 22% for predicting no change", "least_change_taken_as_resolved": "4%"}, "mean coordination number": {"bar": "missed, with an error in a change of 13% (15% among films), against a bar of 10% and 69% for predicting no change", "least_change_taken_as_resolved": "17%"}}}, "atoms_in_the_cell": {"Ga": 11, "In": 3, "O": 60, "Sn": 15, "Zn": 9}, "density_g_per_cm3": 5.992, "youngs_modulus_gpa": 112.279, "mean_coordination": 5.105, "mean_bond_length_angstrom": 2.012, "formation_energy_ev_per_atom": -1.786, "bulk_modulus_gpa": 104.33, "shear_modulus_gpa": 42.51, "failures": [], "structure_from_the_learned_potential": {"cubic_cell_side_angstrom": 10.756, "positions_angstrom": {"Ga": [[5.708, 8.023, 0.731], [2.321, 10.646, 3.167], [4.696, 5.56, 9.319], [3.4, 10.321, 0.324], [2.304, 5.043, 0.156], [5.594, 5.679, 3.061], [9.957, 4.644, 9.652], [6.612, 2.405, 6.733], [9.614, 2.176, 7.766], [9.51, 4.016, 5.72], [3.742, 3.394, 5.044]], "In": [[3.899, 2.63, 1.881], [6.045, 0.022, 9.304], [2.159, 4.357, 7.799]], "O": [[9.706, 5.81, 5.541], [1.002, 4.748, 9.595], [3.011, 9.017, 7.47], [5.453, 2.265, 0.479], [3.155, 6.551, 9.947], [10.183, 7.906, 0.962], [5.151, 7.337, 2.337], [1.753, 6.376, 1.396], [7.035, 1.008, 5.599], [4.055, 5.424, 7.577], [8.176, 2.891, 1.268], [0.596, 8.527, 5.912], [3.524, 4.046, 9.745], [4.558, 0.236, 6.339], [7.758, 0.202, 10.439], [6.658, 5.876, 4.577], [9.2, 0.403, 7.635], [10.337, 10.619, 10.388], [9.617, 2.777, 9.538], [10.53, 1.959, 1.779], [8.776, 5.551, 10.75], [4.134, 5.14, 4.309], [7.505, 8.317, 1.356], [10.338, 5.237, 2.613], [0.641, 9.694, 2.793], [1.196, 0.976, 4.257], [6.733, 6.423, 7.243], [4.411, 7.529, 5.623], [4.98, 4.508, 1.736], [1.627, 6.437, 7.226], [8.826, 10.631, 2.041], [9.648, 2.736, 4.329], [4.11, 2.028, 3.872], [8.853, 8.257, 6.597], [6.541, 9.596, 7.719], [9.348, 5.683, 8.238], [5.086, 9.597, 0.024], [1.105, 0.712, 7.58], [3.761, 0.631, 9.365], [7.315, 5.37, 2.084], [9.159, 10.269, 4.587], [2.032, 9.148, 10.409], [2.847, 0.845, 1.578], [5.447, 3.592, 5.965], [3.134, 9.612, 4.507], [8.279, 8.226, 9.375], [1.644, 7.095, 3.909], [5.809, 6.955, 10.005], [3.109, 9.161, 1.945], [8.868, 7.762, 3.496], [8.295, 3.213, 6.904], [6.419, 4.604, 9.546], [2.241, 3.951, 1.693], [6.093, 1.909, 8.407], [1.858, 3.955, 4.678], [5.797, 10.299, 3.035], [0.222, 8.239, 8.649], [6.853, 8.931, 5.064], [2.907, 2.639, 6.731], [0.128, 3.331, 6.929]], "Sn": [[1.612, 5.241, 3.165], [2.16, 7.839, 8.84], [9.221, 1.448, 0.318], [2.466, 7.988, 5.559], [1.375, 8.313, 1.45], [7.991, 10.101, 6.393], [7.572, 6.425, 9.047], [6.619, 3.954, 0.695], [10.368, 7.063, 7.063], [10.158, 0.819, 3.398], [3.017, 0.507, 7.462], [8.94, 6.514, 1.858], [8.891, 9.284, 0.117], [5.314, 5.671, 6.037], [7.601, 9.462, 3.227]], "Zn": [[10.751, 10.181, 8.471], [7.913, 7.061, 5.369], [4.519, 8.804, 3.378], [9.515, 3.536, 2.554], [5.366, 0.707, 4.569], [1.178, 2.287, 5.622], [10.475, 8.589, 4.237], [4.63, 2.514, 9.479], [5.199, 9.086, 6.467]]}}, "structure_relaxed_by_dft": {"cubic_cell_side_angstrom": 10.716, "positions_angstrom": {"Ga": [[5.704, 8.007, 0.722], [2.355, 10.671, 3.161], [4.668, 5.515, 9.303], [3.395, 10.299, 0.315], [2.303, 5.018, 0.216], [5.533, 5.649, 3.005], [9.914, 4.625, 9.635], [6.541, 2.404, 6.645], [9.439, 2.223, 7.771], [9.506, 4.004, 5.677], [3.629, 3.336, 5.015]], "In": [[3.905, 2.622, 1.829], [6.05, 0.037, 9.273], [2.105, 4.339, 7.778]], "O": [[9.664, 5.809, 5.507], [0.997, 4.747, 9.604], [3.031, 8.979, 7.478], [5.496, 2.221, 0.464], [3.137, 6.528, 9.915], [10.193, 7.854, 0.959], [5.152, 7.337, 2.336], [1.9, 6.379, 1.484], [7.026, 1.018, 5.522], [4.013, 5.356, 7.557], [8.182, 2.864, 1.314], [0.571, 8.566, 5.942], [3.503, 4.014, 9.757], [4.589, 0.239, 6.298], [7.764, 0.172, 10.386], [6.566, 5.819, 4.547], [9.148, 0.431, 7.571], [10.34, 10.578, 10.311], [9.519, 2.771, 9.545], [10.563, 1.934, 1.77], [8.725, 5.529, 0.005], [3.982, 5.113, 4.171], [7.515, 8.286, 1.322], [10.371, 5.25, 2.61], [0.655, 9.681, 2.805], [1.22, 1.016, 4.252], [6.669, 6.388, 7.191], [4.359, 7.474, 5.596], [4.951, 4.501, 1.641], [1.6, 6.421, 7.214], [8.83, 10.614, 2.022], [9.594, 2.707, 4.305], [4.035, 1.978, 3.826], [8.786, 8.22, 6.551], [6.525, 9.564, 7.685], [9.311, 5.651, 8.201], [5.076, 9.562, 10.709], [1.132, 0.647, 7.397], [3.734, 0.649, 9.34], [7.282, 5.355, 2.085], [9.122, 10.228, 4.562], [2.025, 9.106, 10.397], [2.813, 0.882, 1.528], [5.354, 3.575, 5.861], [3.135, 9.612, 4.524], [8.243, 8.168, 9.302], [1.58, 7.116, 3.958], [5.789, 6.902, 9.979], [3.136, 9.172, 1.966], [8.827, 7.728, 3.49], [8.197, 3.27, 6.84], [6.411, 4.553, 9.49], [2.223, 3.915, 1.754], [6.069, 1.902, 8.335], [1.775, 3.94, 4.797], [5.8, 10.287, 2.953], [0.19, 8.221, 8.641], [6.786, 8.893, 5.004], [2.906, 2.602, 6.775], [0.09, 3.312, 6.976]], "Sn": [[1.727, 5.238, 3.251], [2.128, 7.81, 8.832], [9.208, 1.406, 0.361], [2.435, 8.018, 5.576], [1.408, 8.29, 1.494], [7.947, 10.062, 6.338], [7.526, 6.373, 8.986], [6.648, 3.928, 0.688], [10.307, 7.055, 7.039], [10.148, 0.823, 3.405], [3.061, 0.502, 7.437], [8.928, 6.479, 1.867], [8.916, 9.211, 0.056], [5.235, 5.635, 6.004], [7.59, 9.434, 3.178]], "Zn": [[10.705, 10.172, 8.37], [7.846, 7.009, 5.324], [4.529, 8.794, 3.397], [9.601, 3.535, 2.518], [5.354, 0.703, 4.503], [1.136, 2.131, 5.78], [10.454, 8.528, 4.227], [4.636, 2.523, 9.431], [5.186, 9.023, 6.446]]}}, "run_times": ["melt and quench on the learned potential PET-MAD-S 1.6 (with VASP's single points, to correct its pressure), 6 runs (98 to 103 atoms): 2,475 to 3,972 s each on 16 vCPUs (AMD EPYC, Intel Xeon).", "r²SCAN+rVV10 relaxation in VASP, 6 runs (98 to 103 atoms): 643 to 22,260 s each on 16 vCPUs (AMD EPYC).", "r²SCAN response to a field in VASP, 4 runs (98 to 103 atoms): 2,165 to 3,510 s each on 16 vCPUs (AMD EPYC).", "r²SCAN+rVV10 force constants in VASP, 4 runs (98 to 103 atoms): 1,606 to 7,822 s each on 16 vCPUs (AMD EPYC, Intel Xeon).", "r²SCAN+rVV10 elastic constants in VASP, 6 runs (98 to 103 atoms): 2,571 to 11,057 s each on 16 vCPUs (AMD EPYC, Intel Xeon).", "HSE06 levels in VASP, 4 runs (98 to 103 atoms): 330 to 600 s each on 16 vCPUs (AMD EPYC).", "r²SCAN optical spectrum in VASP, 4 runs (98 to 103 atoms): 1,952 to 3,161 s each on 16 vCPUs (AMD EPYC)."]}